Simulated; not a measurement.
{"formula": "BaCuBr5", "space_group": "C2/c", "property": "band gap", "method": {"name": "HSE06, without phonons or spin–orbit coupling, but for the values that name the coupling", "program": "dft", "known_error": "In our tests on 80 compounds of Cu or Ag, HSE06 missed the measured gap by 0.35 eV on average, and was usually too narrow."}, "notes": ["Coordinates of k are in the reciprocal axes of the conventional cell."], "structure": {"cell": {"a": 11.161, "b": 6.593, "c": 11.909, "beta": 114.09}, "sites": [["Ba", "4e", 0, 0.176, 0.25], ["Cu", "4c", 0.25, 0.25, 0], ["Br", "4e", 0, 0.683, 0.25], ["Br", "8f", 0.1699, 0.0469, 0.5511], ["Br", "8f", 0.1679, 0.4427, 0.1183]], "relaxed_in": "r²SCAN+rVV10", "starting_structure": "a calculated one from the Alexandria database"}, "values": {"band_gap_eV": 0.63, "gap_type": "indirect", "valence_top_at": "Γ", "conduction_bottom_at": "zone-boundary point k = (0.5, 0.5, −0.5)", "least_direct_gap_eV": 1.14, "least_direct_gap_at": "zone-boundary point k = (0.5, 0.5, −0.5)", "band_gap_with_spin_orbit_eV": 0.6}, "ground_state": {"method": "r²SCAN+rVV10", "program": "dft", "energy_above_hull_meV_per_atom": 68, "band_gap_eV": 0.21, "magnetic_order": "none"}, "notes_on_the_results": {"notes": ["The gap with spin–orbit coupling is HSE06's, less the 0.03 eV that the coupling takes from the gap in r²SCAN on this structure."]}, "run_times": {"this_property": ["HSE06 single point with band energies (14 atoms, 48 k-points, bands at 3 k-points): 30 s on 32 vCPUs (Intel Xeon).", "HSE06 single point (14 atoms, 48 k-points): 13 s on 32 vCPUs (AMD EPYC).", "r²SCAN single point (14 atoms, 24 k-points): 13 s on 4 vCPUs (Intel Xeon).", "r²SCAN single point (14 atoms, 108 k-points): 7 s on 16 vCPUs (Intel Xeon).", "r²SCAN single point with band energies, 2 runs (14 atoms, 64 k-points): 8 s (bands at 21 k-points) and 19 s (bands at 102 k-points) on 16 vCPUs (Intel Xeon).", "r²SCAN+SOC single point with band energies (14 atoms, 48 k-points, with a search for the band edges over many further k-points): 35 s on 16 vCPUs (Intel Xeon).", "Together these used 42 vCPU-minutes.", "Of these, the runs added for a study of the band edges with spin–orbit coupling (methods run: r²SCAN, r²SCAN+SOC) used 19 vCPU-minutes.", "A calculation may also rest on runs that weren't added for it."]}}